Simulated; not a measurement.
{"formula": "YCuAuSi2", "space_group": "I-4m2", "property": "Mössbauer parameters", "of": {"nucleus": "197Au"}, "method": {"name": "r²SCAN", "program": "dft", "known_error": "Those of linear gold(I) were 11 to 38% too small, and those of square-planar gold(III) up to 1.9 mm/s off, most of all where the measured one is near zero."}, "notes": ["Spin–orbit coupling is left out, which can move the gradients at and beside Au. In our tests it moved some heavy elements' by next to nothing, and Bi's in Bi₂Se₃ by over half.", "The line was fitted to shifts from −1.47 to +2.45 mm/s, so one outside that range may be further off."], "values": {"sites": {"Au": {"isomer_shift_mm_per_s": null, "quadrupole_splitting_mm_per_s": -1.14, "Vzz_1e21_V_per_m2": -10.8, "asymmetry": 0, "Vzz_axis": "along c"}}}, "structure": {"cell": {"a": 4.075, "c": 10.213}, "sites": [["Y", "2a", 0, 0, 0], ["Cu", "2c", 0, 0.5, 0.25], ["Au", "2d", 0, 0.5, 0.75], ["Si", "4e", 0, 0, 0.387]], "relaxed_in": "r²SCAN", "starting_structure": "a calculated one from the Open Quantum Materials Database"}, "ground_state": {"method": "r²SCAN", "program": "dft", "energy_above_hull_meV_per_atom": 0, "magnetic_order": "none"}, "notes_on_the_results": {"notes": ["The parameters are for atoms at rest. Velocities are for the γ ray of 77.3 keV. The splitting has the sign of eQVzz, for the ground level's tabulated quadrupole moment Q of +547 mb (Stone, IAEA, INDC(NDS)-0833, 2021).", "At Au the isomer shift comes out as +3.02 mm/s.", "By Löwdin's projections in the DFT code, Au's d orbitals hold 9.55 electrons, and dxy + dx²−y² − (dxz + dyz)/2 − dz² is +0.03, with z along the axis of Vzz. These counts move charge from anions to cations, so they compare only between sites with like neighbours, and to about 0.03 electron. A positive imbalance makes Vzz more positive, but uneven p orbitals, which aren't counted, often outweigh it.", "The isomer shift is against a source in Pt, from the density at the nucleus by a straight line that is fitted to the measured shifts of 12 sites. It misses those by nearly a fifth of their range, so the shift isn't given as a value."]}, "run_times": {"this_property": ["r²SCAN single point with electric field gradients (5 atoms, 4,608 k-points): 1.7 min on 4 vCPUs (Intel Xeon).", "r²SCAN single point with electric field gradients on a coarser k-mesh as a check (5 atoms, 2,304 k-points): 59 s on 4 vCPUs (Intel Xeon).", "r²SCAN single point (5 atoms, 1,125 k-points): 18 s on 4 vCPUs (AMD EPYC).", "Together these used 12 vCPU-minutes."]}}